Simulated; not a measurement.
{"formula": "Ba7Al4Ge9", "space_group": "Fmm2", "property": "surface energy and work function", "of": {"face": "(1 1 1)", "terminations": ["Ge, with Ge at 0.17 Å and Ge at 0.26 Å beneath it as cut", "BaGe, with Ge at 0.62 Å beneath it as cut"]}, "method": {"name": "r²SCAN on a slab", "program": "dft", "known_error": "In our r²SCAN tests, work functions were 0.2 eV too low on average and up to 0.7 (37 faces of 16 crystals), and five elements' mean surface energies within 21% of measurement; compounds' are untested."}, "notes": ["The surface stress is rough: in our test on one face of a metal, it went from 0.8 to 1.9 N/m with the mesh and the thickness.", "The cut breaks 17.7 Ba–Ge (3.35 to 3.75 Å), 5.5 Ba–Ba (4.35 to 4.41 Å), 4.4 Ba–Al (3.59 to 3.66 Å) and 2.2 Ge–Ge (2.61 to 2.66 Å) bonds per nm², for the two new faces together.", "The slab's two sides differ, so its energy and stress are their means, and any pair of numbers is in the order of the terminations.", "The slab is bare and stoichiometric. A learned potential (PET-OMat) chose its cut and starting positions, from which r²SCAN relaxed it, with its middle held. A reconstruction may have been missed, and no other thickness was tried."], "structure": {"cell": {"a": 10.395, "b": 25.778, "c": 8.7}, "sites": [["Ba", "4a", 0, 0, 0], ["Ba", "8b", 0.25, 0.25, 0.079], ["Ba", "16e", 0.2228, 0.1025, 0.3333], ["Al", "8c", 0, 0.0607, 0.626], ["Al", "8c", 0, 0.2002, 0.8349], ["Ge", "4a", 0, 0, 0.3892], ["Ge", "8c", 0, 0.145, 0.0674], ["Ge", "8c", 0, 0.1558, 0.5847], ["Ge", "8c", 0, 0.2031, 0.3195], ["Ge", "8d", 0.1899, 0, 0.6058]], "relaxed_in": "r²SCAN", "starting_structure": "a calculated one from the Materials Project", "slab": {"atoms": 40, "thickness_A": 12.9, "surface_cell": {"a": 6.78, "b": 13.6, "gamma": 101.8}}}, "values": {"mean_surface_energy_J_per_m2": 0.59, "work_function_eV": [3.62, 2.63], "mean_tensile_surface_stress_averaged_over_directions_N_per_m": 0.4, "outer_atoms_move_out_from_slab_middle_A": [{"Ge": 0.03}, {"Ba": -0.11, "Ge": -0.43}]}, "ground_state": {"method": "r²SCAN", "program": "dft", "energy_above_hull_meV_per_atom": 2, "magnetic_order": "none"}, "notes_on_the_results": {"notes": ["Another cut of this face gives 0.63 J/m², as the mean of its two sides."]}, "run_times": {"this_property": ["The learned potential PET-OMat, first guess at the structure, which DFT may not use (20 atoms): 9 s on 4 vCPUs (Intel Xeon).", "The learned potential PET-OMat, screening and relaxations of candidate slabs, 3 runs (at most 112 atoms): from 52 s (1 face) to 4.7 min (13 faces) on 16 vCPUs, summing to 7.0 min.", "r²SCAN relaxation in a fixed cell, 6 runs (cell with vacuum): from 55 s (20 atoms, 36 k-points, 7 steps) to 2.0 min (40 atoms, 18 k-points, 6 steps) on 16 vCPUs (AMD EPYC), summing to 10 min.", "r²SCAN single point, 10 runs: from 38 s (20 atoms, 64 k-points, cell with vacuum) to 3.9 min (40 atoms, 252 k-points) on 16 vCPUs (AMD EPYC), summing to 19 min.", "r²SCAN single point with band energies, 2 runs (40 atoms, 32 k-points, bands at 17 k-points, cell with vacuum): 2.8 min each on 16 vCPUs (AMD EPYC).", "Together these used 11 vCPU-hours.", "These runs were for 6 cuts of its faces together."]}}